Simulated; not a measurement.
{"formula": "Sr7Pd4O15", "space_group": "Pc", "property": "band gap under pressure", "method": {"name": "r²SCAN, from cells of slightly less and more volume with the shape and atoms relaxed, at 0 K", "program": "dft", "known_error": "In our tests of r²SCAN on nine mostly stiff crystals without moments, the gap's dE/d ln V was on average 1.0 eV from the measured one and its dE/dP 7 meV per GPa, though a soft crystal's error per GPa can be many times that."}, "notes": ["The remaining notes are on the crystal's structure and ground state.", "In our tests on compounds of Rh, Ir, Pd, Pt or Au with oxygen or a halogen, the gap in r²SCAN was typically 30 to 50% narrower than HSE06's, which may itself be too wide."], "caution": "Some of these results are doubtful; see the notes after them.", "structure": {"cell": {"a": 6.88, "b": 9.805, "c": 10.871, "beta": 92.24}, "sites": [["Sr", "2a", 0, 0.0562, 0], ["Sr", "2a", 0.0111, 0.4415, 0.9428], ["Sr", "2a", 0.1653, 0.258, 0.2752], ["Sr", "2a", 0.3626, 0.3993, 0.6648], ["Sr", "2a", 0.5031, 0.2394, 0.9641], ["Sr", "2a", 0.6447, 0.1092, 0.2737], ["Sr", "2a", 0.8444, 0.2365, 0.671], ["Pd", "2a", 0.2261, 0.0738, 0.7496], ["Pd", "2a", 0.4204, 0.0945, 0.5415], ["Pd", "2a", 0.5859, 0.4198, 0.3974], ["Pd", "2a", 0.7801, 0.4259, 0.1881], ["O", "2a", 0.0522, 0.4898, 0.1812], ["O", "2a", 0.1435, 0.2269, 0.8523], ["O", "2a", 0.1581, 0.1696, 0.5935], ["O", "2a", 0.2956, 0.0545, 0.3817], ["O", "2a", 0.3294, 0.0798, 0.1281], ["O", "2a", 0.3583, 0.47, 0.9362], ["O", "2a", 0.4268, 0.2735, 0.4606], ["O", "2a", 0.4991, 0.3635, 0.2199], ["O", "2a", 0.5036, 0.1503, 0.7211], ["O", "2a", 0.6733, 0.0205, 0.4973], ["O", "2a", 0.7051, 0.4187, 0.8101], ["O", "2a", 0.716, 0.4375, 0.5596], ["O", "2a", 0.8376, 0.2679, 0.0805], ["O", "2a", 0.8377, 0.3219, 0.3456], ["O", "2a", 0.9617, 0.0038, 0.2546]], "relaxed_in": "r²SCAN", "starting_structure": "a guess, made by putting other elements into another crystal's structure, and relaxing or resizing it with learned potentials"}, "values": {"gap_slope_with_pressure_meV_per_GPa": 8.7, "gap_slope_with_log_volume_eV": -0.92, "least_direct_gap_slope_with_log_volume_eV": -0.65, "hydrostatic_bulk_modulus_GPa": 106}, "ground_state": {"method": "r²SCAN", "program": "dft", "energy_above_hull_meV_per_atom": 0, "band_gap_eV": 1.44, "magnetic_order": "none"}, "notes_on_the_results": {"notes": ["With 2% less and more volume (steps of 0.02 in ln V), and the shape and atoms relaxed, the pressure changes by +2.22 and −2.00 GPa, which is a bulk modulus of 106 GPa. Each 1% of volume changes a by 0.22%, b by 0.32% and c by 0.45%, and the angles too.", "The r²SCAN gap changes by +21 meV when squeezed and by −16 meV when stretched, so dE/d ln V is −0.92 eV and dE/dP is 8.7 meV per GPa.", "The least direct gap changes by +13 meV when squeezed and by −12 meV when stretched, so its dE/d ln V is −0.65 eV and its dE/dP is 6.1 meV per GPa.", "A slope of under 1 eV in the volume is within the method's error, so even its sign is unsure."]}, "run_times": {"this_property": ["r²SCAN relaxation in a fixed cell, 7 runs (52 atoms, 60 k-points): from 1.7 min (3 steps) to 4.4 min (6 steps) on 16 vCPUs (Intel Xeon), summing to 22 min.", "r²SCAN single point with band energies, 3 runs (52 atoms, 16 k-points, bands at 22 k-points): 40 to 68 s each on 16 vCPUs (Intel Xeon), summing to 2.8 min.", "Together these used 6.6 vCPU-hours."]}}